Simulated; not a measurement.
{"film": "amorphous InGaZnO₄", "defect": "one H in an oxygen vacancy", "method": "Plane-wave PAW DFT in VASP 6.6.1, with the potentials In_d, Ga_d_GW, Zn, O and H, at 450 eV, in a periodic amorphous cell of about 72 metal atoms, made self-consistent at the one k-point (¼, ¼, ¼). Each run begins with a rough one in PBEsol, which in a charged cell gives a BRMIX warning, as it starts from neutral atoms. Every run is a single point at a structure that r²SCAN relaxed in our DFT code, in a cell that a learned potential had quenched. A defect's structure is a minimum from a search about one site. It needn't be the lowest there, nor its charge the stable one. The cell has one defect for about 100 O, and a uniform background cancels any charge. Its O are matched to the perfect film's by the least movement, which also names any vacant site, and a distance from the defect is from the nearest of that site and its H. r²SCAN and LAK are meta-GGAs, and HSE06 is a screened hybrid. A quadrupole coupling, as NMR sees it, is C_Q = eQV_zz/h, where V_zz is the largest principal value in size of the electric field gradient at the nucleus, with the atoms at rest and no spin. η is that tensor's asymmetry, from 0 to 1, and near 1 the sign of C_Q means little. Q is 2.85783 for ²H, −25.58 for ¹⁷O, 772 for ¹¹⁵In, 107 for ⁷¹Ga and 122 for ⁶⁷Zn, in mb (Pyykkö, Mol. Phys. 116, 1328, 2018), the last good to 8%. The cores are frozen, so their polarisation is left out. The atoms described are any H, any hydroxyl's O, the nearest metal to any H on metal and, where electrons are trapped, the nearby metal or pair of metals whose spheres gain most s electrons in r²SCAN. Beside an H, those must also match the metals that hold the electrons in our DFT code. If that leaves no O or no metal, the most changed one is added, which is that within 4 Å whose 1s level the defect moves most, up or down. In, Ga and Zn count as bonded to O within 2.65, 2.35 and 2.5 Å, and to H within 2.45, 2.2 and 2.25, and H to O within 1.3.", "film's_making": "The film is modelled by 8 cubic, periodic and stoichiometric cells of 168 atoms, with no surface and no hydrogen of their own. A learned potential cooled each from a melt, at 10 K/ps from 1,900 to 700 K, at no pressure. r²SCAN relaxed the cells to zero pressure, though a cube keeps a shear stress of about 1 GPa, and aged them: it put a vacancy (neutral, and +2) or a proton at each O, or a hydride beside each metal atom, relaxed, undid that and relaxed again, and kept any form that was over 0.04 eV lower with no O–O or metal–metal bond. A wider search can still find lower ones. A sputtered or ALD film isn't made so, and its structure may differ.", "known_errors": "Against PySCF's r²SCAN with all electrons in 11 small molecules, the gradients at In, Ga and Zn were on average 10 to 12% too small with the usual potentials, and 2 to 4% with semicore ones, which free the next s and p shells. With either they were about 4% too small at O, and 3% too large at H. In four cells of amorphous InGaZnO₄, semicore potentials raised In's by 10%, Ga's by 9% and Zn's by 4%. No value here is corrected for that. In five defects' cells with the usual potentials, a cutoff of 600 eV or four k-points moved an element's in r²SCAN by under 1% on average. No larger cell was tried, and no second code has repeated a film.", "lab_check": "Against seven measured couplings of Zn, Ga and O in crystalline oxides and hydroxides, r²SCAN's median miss was 20%, which misses our bar of 15%, LAK's 20% and HSE06's 18%. r²SCAN's were 20 to 26% too small at three Ga, 43% at the one Zn, and up to 17% too large at three O. With semicore potentials, which we tried afterwards, its median miss was 18%. We found none at In or H, or in a film.", "series": "Quadrupole couplings: single H atoms in oxygen vacancies in amorphous InGaZnO₄", "cell": {"name": "cell 2, site 136, from a later search", "atoms_with_no_defect": "In24 Ga24 Zn24 O96", "side_Å": 12.93, "film's_density_g/cm³": 5.84}, "charge": "−1", "hydrogen_is": "H on metal", "metals_about_the_vacant_site_in_the_perfect_film": "GaZn2", "atoms_within_4_Å_of_the_defect_or_described_below,_by_their_numbers_in_this_cell,_xyz_in_Å": "the vacant site: 1.46 0.85 -1.30; H 167: 0.00 0.00 0.00; Zn 71: 1.63 -0.24 -0.41; Ga 32: 2.04 0.51 -2.78; Zn 51: -1.06 1.22 -0.09; O 92: 2.10 -0.59 1.48; O 138: -1.86 -0.16 -1.92; O 165: 1.07 -2.13 -1.37; O 114: -0.68 2.19 1.61; O 82: -2.76 0.32 0.80; Zn 49: -0.71 -1.60 -2.34; O 77: 0.81 0.52 -4.20; O 123: 2.13 3.39 0.53; O 113: 2.76 -1.18 -3.42; O 121: 3.67 1.39 -3.61; Ga 25: -1.73 1.02 2.60; O 133: -1.65 2.54 -1.43; O 160: -1.75 -2.76 -0.97; In 15: -3.18 -1.23 -0.56; O 122: 0.14 -2.96 1.88; Ga 39: 1.52 -1.92 2.55; O 101: -1.50 -0.76 3.14; Zn 52: 4.48 2.54 -2.26; In 10: 0.08 -3.58 -0.12; O 152: 4.34 -1.10 -0.35; Zn 65: 1.03 2.74 2.17; Ga 45: -2.50 1.38 -2.59; Ga 43: 2.44 -2.69 -2.50; Ga 35: 3.88 2.96 0.95; O 95: 4.63 1.30 1.10", "about_this_form": ["Its H is bonded as at charge +1, and metals nearby trap the two further electrons. Except in Ga-rich films with no In, such forms nearly always lie over their site's form at +1 in HSE06, even with the Fermi level at the conduction edge."], "nuclei": [{"nucleus": "²H of atom 167", "is": "an H on metal", "neighbours_(and_how_many_O_each_metal_has)": "Zn at 1.62 Å (4 O), Zn at 1.70 Å (2 O); nearest O at 2.63 and 2.67 Å", "C_Q_MHz": {"r²SCAN": 0.079, "LAK": 0.081, "HSE06": 0.081}, "η": {"r²SCAN": 0.2, "LAK": 0.2, "HSE06": 0.21}}, {"nucleus": "¹⁷O of atom 152", "is": "the most changed O within 4 Å", "neighbours_(and_how_many_O_each_metal_has)": "Ga at 1.77 Å (4 O), Ga at 1.82 Å (4 O)", "from_the_defect_Å": 3.6, "in_the_perfect_film": "Ga at 1.80 Å (4 O), Ga at 1.87 Å (4 O), Zn at 2.06 Å (4 O)", "moved_from_there_Å": 0.15, "in_the_perfect_film_in_r²SCAN": {"C_Q_MHz": 5.6, "η": 0.36}, "C_Q_MHz": {"r²SCAN": -4.69, "LAK": -4.41, "HSE06": -4.92}, "η": {"r²SCAN": 0.93, "LAK": 0.88, "HSE06": 0.92}}, {"nucleus": "⁶⁷Zn of atom 51", "is": "the nearest metal to an H on metal", "neighbours": "O at 1.96, 1.99, 2.12 and 2.43 Å; H at 1.62 Å; nearest metal Ga at 2.78 Å", "from_the_defect_Å": 1.62, "in_the_perfect_film": "O at 1.91, 1.96, 1.99 and 2.24 Å; nearest metal Ga at 2.90 Å", "moved_from_there_Å": 0.98, "in_the_perfect_film_in_r²SCAN": {"C_Q_MHz": 31.1, "η": 0.28}, "C_Q_MHz": {"r²SCAN": 19.8, "LAK": 20.2, "HSE06": 20.2}, "η": {"r²SCAN": 0.72, "LAK": 0.74, "HSE06": 0.75}}, {"nucleus": "⁷¹Ga of atom 32", "is": "a metal with a share of the trapped electrons", "neighbours": "O at 1.88, 1.95 and 2.03 Å; nearest metal Zn at 2.51 Å", "from_the_defect_Å": 1.62, "in_the_perfect_film": "O at 1.82, 1.83, 1.85 and 1.88 Å; nearest metal Zn at 3.05 Å", "moved_from_there_Å": 0.28, "s_electrons_gained_in_r²SCAN": 0.16, "in_the_perfect_film_in_r²SCAN": {"C_Q_MHz": 16.0, "η": 0.73}, "C_Q_MHz": {"r²SCAN": -32.3, "LAK": -33.3, "HSE06": -33.7}, "η": {"r²SCAN": 0.44, "LAK": 0.42, "HSE06": 0.43}}, {"nucleus": "⁶⁷Zn of atom 71", "is": "a metal with a share of the trapped electrons", "neighbours": "O at 1.98 and 2.19 Å; H at 1.70 Å; nearest metal Ga at 2.51 Å", "from_the_defect_Å": 1.42, "in_the_perfect_film": "O at 1.90, 1.93, 2.06 and 2.14 Å; nearest metal Ga at 3.03 Å", "moved_from_there_Å": 0.69, "s_electrons_gained_in_r²SCAN": 0.07, "in_the_perfect_film_in_r²SCAN": {"C_Q_MHz": -24.3, "η": 0.53}, "C_Q_MHz": {"r²SCAN": 21.5, "LAK": 22.1, "HSE06": -22.5}, "η": {"r²SCAN": 0.98, "LAK": 0.99, "HSE06": 1.0}}], "other_atoms_within_4_Å": {"columns": "the atom (and its neighbours), its distance from the defect in Å, C_Q in MHz in the perfect film in r²SCAN, the same here in r²SCAN, LAK and HSE06, and η here in r²SCAN", "rows": ["O 92 (GaZn2) 2.63 5.00 5.73 5.29 5.90 0.51", "O 138 (InGaZn2) 2.68 -3.08 4.25 4.04 4.40 0.86", "O 165 (InGaZn2) 2.75 -1.94 -2.25 -2.18 -2.34 0.23", "O 114 (GaZn2) 2.80 4.85 -3.91 -3.70 -4.07 0.61", "O 82 (InGaZn2, was InGaZn) 2.89 -4.81 3.96 3.60 4.20 0.89", "Zn 49 (4 O) 2.92 -23.4 24.2 24.7 24.7 0.93", "O 77 (GaZn2) 2.99 4.02 4.20 3.92 4.31 0.59", "O 123 (Ga2Zn) 3.20 4.74 4.50 4.15 4.68 0.69", "O 113 (Ga2Zn) 3.21 5.16 -2.88 -2.71 -3.08 0.95", "O 121 (InGaZn2, was InGaZn) 3.24 4.87 -2.51 -2.36 -2.68 0.52", "Ga 25 (5 O) 3.29 10.5 -16.7 -16.7 -17.4 0.09", "O 133 (InGaZn) 3.35 5.10 4.64 4.26 4.86 0.66", "O 160 (In3Zn) 3.41 2.10 2.31 2.09 2.51 0.19", "In 15 (5 O) 3.45 -306 -201 -200 -214 0.14", "O 122 (In2Ga) 3.51 5.45 5.39 5.02 5.59 0.22", "Ga 39 (4 O) 3.54 20.9 20.1 20.2 21.1 0.65", "O 101 (InGaZn) 3.56 4.61 5.01 4.67 5.21 0.46", "Zn 52 (4 O) 3.58 40.2 44.5 45.3 44.6 0.43", "In 10 (6 O) 3.58 187 188 186 195 0.75", "Zn 65 (4 O) 3.65 -31.8 -34.2 -34.6 -35.9 0.81", "Ga 45 (4 O) 3.86 -15.2 -16.2 -16.2 -17.0 0.87", "Ga 43 (4 O) 3.87 -11.5 -12.3 -12.3 -12.8 0.78", "Ga 35 (5 O) 3.92 23.1 20.9 21.1 21.5 0.80", "O 95 (Ga2Zn) 4.00 4.69 -4.50 -4.27 -4.71 0.93"]}, "run_times": ["r²SCAN ground state, with core levels and field gradients, in VASP, 2 runs (168 atoms): 483 to 1,333 s each on 16 vCPUs (AMD EPYC, Intel Xeon).", "LAK ground state, with core levels and field gradients, in VASP (168 atoms): 673 s on 16 vCPUs (Intel Xeon).", "HSE06 ground state, with core levels and field gradients, in VASP (168 atoms): 3,494 s on 16 vCPUs (AMD EPYC)."]}